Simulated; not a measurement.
{"fragment": "SiCl3I", "formula": "SiCl3I", "face": "IrSi(011)", "about": "Part of a network of reactions for the thermal atomic layer deposition of IrSi on itself. The slab was cut from the crystal at rev-vdW-DF2's lattice (a = 5.556, b = 3.295, c = 6.265 Å), and is 7.4 Å thick, with its lowest 50% of atoms held and Si outermost. In rev-vdW-DF2 it had the lowest surface energy, by only 1 to 3%, of 38 endings of 9 low-index faces that aren't polar, each in its smallest cell, at chemical potentials midway between those of the film's equilibria with its two neighbouring solids. In rev-vdW-DF2's tests of this slab with Cl, CO and an adatom, a finer k-mesh than the energies' moved an energy of adsorption by up to 0.03 eV (1.6%), and more held layers by 0.07 eV (4.1%), where the percentages are of those energies' mean size.", "method": "Plane-wave PAW DFT. rev-vdW-DF2 made the structures and vibrations, from starts that learned potentials proposed, and r²SCAN+rVV10, optB88-vdW and RPBE are single points on those structures. optB88-vdW is close kin to rev-vdW-DF2, so their agreement shows little, and RPBE has no dispersion, so it binds large fragments too weakly. A star marks what is adsorbed. Each fragment is alone in its cell on a clean face, where a film that grows is crowded and rough. Energies are electronic, with no zero-point energy unless they say so. The slab is Ir48Si48, with its lowest 48 atoms held, in a cell of 1.57 nm² by 27.5 Å, with a dipole correction. Its k-mesh is 2×2 shifted for structures and 2×2 shifted for energies, which are extrapolated from a Gaussian smearing of 0.2 eV. Each energy had a search for lower electronic states. rev-vdW-DF2's also tested for a magnet, and the other methods have spin only where it found one. Free molecules and solids were relaxed in rev-vdW-DF2 too, in cells and meshes of their own, and each method has one cutoff for them and the slab. Atoms count as bonded within 1.22 times the sum of their covalent radii plus 0.1 Å, and hollows of different stacking aren't told apart. Wavenumbers are with the slab held still, so by the reduced mass the stretch of a bond to one of its atoms is too low, by up to about half where that atom is much the lighter.", "search": "The learned potential PET-MAD relaxed 112 starts, which were made by bringing the free molecule down onto the face, so a form that lies behind a barrier isn't among them. It then tried 96 changes to the lowest. Another learned potential relaxed 144 more starts. DFT relaxed 5 of the proposed structures.", "known_errors": ["Against 9 binding energies of H, O and small molecules on Ru, Rh and Ir, derived from measurements, the mean absolute error was 0.33 eV (29% of the mean size) in rev-vdW-DF2, 0.49 (43%) in r²SCAN+rVV10, 0.33 (29%) in optB88-vdW and 0.29 (25%) in RPBE. In rev-vdW-DF2, all of them were too strong. RPBE's error is mostly that of NH₃ and two alkanes, which it binds too weakly or not at all. In rev-vdW-DF2, 7 differences between them of over 0.2 eV (0.61 on average) were 25% off, and 100% had the right sign. So rev-vdW-DF2 missed our pass mark (0.2 eV and 25%, with differences under 50% off and 85% right in sign). Trends between faces are barely tested. No measured case had a halogen, a precursor or a large ligand, or was on Mo or a compound.", "A random 75 early fragments were searched again, about three times as hard and from another seed. In rev-vdW-DF2 that found a state over 0.1 eV lower (3% of a mean formation energy) in 6 of them, by at most 0.8 eV. The larger ones among them had had about 50 to 65 starts on PET-MAD, where later ones have 112."], "adsorption_energy_eV": {"reaction": "SiCl3I(g) → SiCl3I*", "rev-vdW-DF2": -0.63, "r²SCAN+rVV10": -0.69, "optB88-vdW": -0.7, "RPBE": 0.3, "range": "1.00 eV, 172% of their mean size (0.07 eV without RPBE)", "signs": "differ, but only by RPBE's"}, "formation_energy_eV": {"reaction": "3 HCl(g) + SiH4(g) + HI(g) → SiCl3I* + 4 H2(g)", "rev-vdW-DF2": -3.63, "r²SCAN+rVV10": -3.83, "optB88-vdW": -3.8, "RPBE": -2.31, "range": "1.52 eV, 45% of their mean size (0.20 eV without RPBE)", "signs": "agree"}, "desorption": {"about": "Whole, by detailed balance with an ideal gas, assuming that every collision sticks with no barrier, on 15 sites a nm². It may react sooner. The adsorbate's atoms vibrate harmonically on a rigid slab, with imaginary modes and those under 50 cm⁻¹ raised to that, which understates the entropy of what is loosely bound.", "°C": [200, 300, 400], "rev-vdW-DF2_zero_point_change_on_adsorbing_eV": 0.01, "free_energy_of_adsorption_at_10_Pa_eV": {"rev-vdW-DF2": [0.64, 0.89, 1.14], "r²SCAN+rVV10": [0.58, 0.83, 1.08], "optB88-vdW": [0.57, 0.82, 1.07]}, "log10_rate_constant_per_s": {"rev-vdW-DF2": [10.5, 11.5, 12.1], "r²SCAN+rVV10": [9.9, 11.0, 11.7], "optB88-vdW": [9.7, 10.8, 11.6], "range": [0.8, 0.7, 0.5]}, "unbound_at_this_structure_or_too_weakly_bound_for_a_rate_in": ["RPBE"]}, "in_rev-vdW-DF2": {"bonded": "I to 1 Ir", "bonds_to_the_slab_Å": {"I5–Ir(s)": [2.95]}, "own_bonds_Å": {"Cl1–Si2": 2.04, "Si2–Cl3": 2.05, "Si2–Cl4": 2.06, "Si2–I5": 2.49}, "bader_charge_e": 0.04, "bader_charges_e": {"Cl1": -0.71, "Si2": 2.41, "Cl3": -0.72, "Cl4": -0.71, "I5": -0.23}, "work_function_eV": {"clean": 4.95, "with_it": 4.72}, "d_band_centre_of_the_bonded_atoms_when_clean_eV": -2.14, "largest_move_of_a_slab_atom_Å": 0.13, "wavenumbers_cm-1": "15 22 24 36 37 56 104 111 139 175 176 286 469 550 572", "poses_and_their_eV_above_it_on_the_structures_mesh": [["I to 1 Ir", 0.0], ["I to 1 Ir", 0.03], ["I to 1 Si", 0.09]], "structure_Å": "Cl1 0.00 0.00 5.68; Si2 0.54 -0.11 3.71; Cl3 2.35 0.83 3.45; Cl4 0.76 -2.09 3.19; I5 -1.14 0.96 2.23; Ir(s) -0.05 0.48 -0.47"}, "run_times": ["a search for a fragment's poses with the learned potential PET-MAD (101 atoms): 532 s on 16 vCPUs (AMD EPYC).", "relaxations with a learned potential, and not DFT (101 atoms): 14 s on one shared H100.", "rev-vdW-DF2 relaxation of a slab, 6 runs (96 to 101 atoms): 55 to 1,416 s each on 16 vCPUs (AMD EPYC, Intel Xeon).", "rev-vdW-DF2 single point on a slab, with a search for lower electronic states, 3 runs (96 to 101 atoms): 26 to 456 s each on 16 vCPUs (AMD EPYC).", "r²SCAN+rVV10 single point on a slab, with a search for lower electronic states, 2 runs (96 to 101 atoms): 161 to 247 s each on 16 vCPUs (AMD EPYC, Intel Xeon).", "optB88-vdW single point on a slab, with a search for lower electronic states, 2 runs (96 to 101 atoms): 31 to 131 s each on 16 vCPUs (AMD EPYC, Intel Xeon).", "RPBE single point on a slab, with a search for lower electronic states, 2 runs (96 to 101 atoms): 26 to 97 s each on 16 vCPUs (AMD EPYC, Intel Xeon).", "rev-vdW-DF2 force constants of an adsorbate by finite differences in the DFT code (101 atoms): 635 s on 16 vCPUs (AMD EPYC)."]}